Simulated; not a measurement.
{"formula": "C16H48Si8", "space_group": "P-1", "property": "relaxed structure and formation energy", "method": {"name": "r²SCAN+rVV10", "program": "dft", "known_error": "On molecular and organic crystals with hydrogen in our tests, none with a Hubbard U, it put 14 formation energies 0.1 eV per atom below their measured enthalpies, and made volumes 5% too small, on average. Its competing phases and elements may have used any of our builds. Put on one zero, their energies agreed within 0.13 meV per atom in nine of ten, but about one magnetic run in fifty ended in another state."}, "notes": ["DFT took every step of the relaxation. No distortion of lower symmetry was looked for, except any that an order of spins or orbitals brings, so the crystal may be unstable against one.", "The hull is built from a list of measured and predicted phases of these elements, in the same method. Most of those were relaxed by a learned potential and then loosely by DFT, which in a few left the potential's cell as it was.", "The formation energy leaves out zero-point energy, which matters with so much hydrogen.", "The cohesive energy is relative to free atoms, and not to free molecules.", "An organic compound can lie far above the hull and still keep, since its bonds change only over high barriers.", "The groups are judged by their atoms' distances, and leave out bonds to metals.", "A label such as Si1 counts that element's sites, in the structure's order.", "The formation energy is relative to diamond Si, graphite and H₂ molecules.", "Another structure of this formula may hold other molecules, as an isomer does, and then isn't a form of the same compound.", "In a crystal of molecules, the gap in r²SCAN+rVV10 was typically 35 to 45% narrower than by G₀W₀ in our tests."], "caution": "Some of these results are doubtful; see the notes after them.", "structure": {"cell": {"a": 9.045, "b": 9.031, "c": 9.686, "alpha": 77.37, "beta": 84.72, "gamma": 65.63}, "sites": [["Si", "2i", -0.0038, 0.1565, 0.0662], ["Si", "2i", 0.0476, 0.8748, 0.1619], ["Si", "2i", 0.1454, 0.1707, 0.6748], ["Si", "2i", 0.3128, 0.7001, 0.2421], ["C", "2i", 0.1061, 0.1609, 0.4906], ["C", "2i", 0.1899, 0.6939, 0.8564], ["C", "2i", 0.1298, 0.3856, 0.6723], ["C", "2i", 0.1666, 0.2226, 0.0776], ["C", "2i", 0.3497, 0.4765, 0.2565], ["C", "2i", 0.3558, 0.7263, 0.4197], ["C", "2i", 0.3591, 0.0161, 0.7203], ["C", "2i", 0.4647, 0.7481, 0.1155], ["H", "2i", -0.0088, 0.2592, 0.4489], ["H", "2i", 0.0099, 0.4784, 0.6363], ["H", "2i", 0.104, 0.0421, 0.4858], ["H", "2i", 0.1695, 0.6976, 0.7459], ["H", "2i", 0.2196, 0.567, 0.9148], ["H", "2i", 0.1248, 0.3565, 0.0379], ["H", "2i", 0.1482, 0.4006, 0.7773], ["H", "2i", 0.203, 0.1762, 0.4202], ["H", "2i", 0.2706, 0.4391, 0.3353], ["H", "2i", 0.205, 0.1968, 0.1871], ["H", "2i", 0.28, 0.6919, 0.5039], ["H", "2i", 0.2952, 0.7222, 0.8606], ["H", "2i", 0.2203, 0.4136, 0.6009], ["H", "2i", 0.3299, 0.4514, 0.1559], ["H", "2i", 0.2727, 0.1613, 0.0156], ["H", "2i", 0.3373, 0.854, 0.418], ["H", "2i", 0.3795, 0.8967, 0.6956], ["H", "2i", 0.3893, 0.9945, 0.8316], ["H", "2i", 0.4753, 0.3973, 0.2887], ["H", "2i", 0.4643, 0.7175, 0.0126], ["H", "2i", 0.4134, 0.3237, 0.8401], ["H", "2i", 0.4827, 0.6468, 0.4476], ["H", "2i", 0.4444, 0.0608, 0.6567], ["H", "2i", 0.4419, 0.8793, 0.0986]], "relaxed_in": "r²SCAN+rVV10", "before_relaxation": {"source": "a measured one from the Crystallography Open Database", "space_group": "P-1", "cell": {"a": 9.12, "b": 9.407, "c": 9.87, "alpha": 76.07, "beta": 81.57, "gamma": 65.31}, "sites": [["Si", "2i", 0.0155, 0.1355, 0.0715], ["Si", "2i", 0.0334, 0.8713, 0.1555], ["Si", "2i", 0.1673, 0.1604, 0.6769], ["Si", "2i", 0.2893, 0.6867, 0.2302], ["C", "2i", 0.1217, 0.1594, 0.4983], ["C", "2i", 0.1517, 0.7081, 0.8439], ["C", "2i", 0.1758, 0.357, 0.6727], ["C", "2i", 0.2057, 0.1637, 0.0813], ["C", "2i", 0.3018, 0.4782, 0.2596], ["C", "2i", 0.3328, 0.72, 0.3968], ["C", "2i", 0.3726, 0, 0.7154], ["C", "2i", 0.4527, 0.704, 0.097], ["H", "2i", 0.0223, 0.2521, 0.4691], ["H", "2i", 0.0713, 0.4436, 0.6464], ["H", "2i", 0.1076, 0.0612, 0.5004], ["H", "2i", 0.1299, 0.7252, 0.7457], ["H", "2i", 0.1579, 0.602, 0.8925], ["H", "2i", 0.1904, 0.274, 0.0382], ["H", "2i", 0.1999, 0.3597, 0.7654], ["H", "2i", 0.2114, 0.1645, 0.432], ["H", "2i", 0.2198, 0.4648, 0.3317], ["H", "2i", 0.2307, 0.1415, 0.1794], ["H", "2i", 0.2548, 0.7023, 0.4712], ["H", "2i", 0.2546, 0.7156, 0.8494], ["H", "2i", 0.2605, 0.3707, 0.6041], ["H", "2i", 0.2827, 0.4578, 0.1724], ["H", "2i", 0.2952, 0.0903, 0.0314], ["H", "2i", 0.3241, 0.8299, 0.3836], ["H", "2i", 0.3747, 0.8977, 0.7064], ["H", "2i", 0.3973, 0.9925, 0.8108], ["H", "2i", 0.4093, 0.4027, 0.2903], ["H", "2i", 0.4333, 0.687, 0.0082], ["H", "2i", 0.4424, 0.3767, 0.8705], ["H", "2i", 0.4425, 0.6454, 0.4228], ["H", "2i", 0.4533, 0.0257, 0.6491], ["H", "2i", 0.4527, 0.8106, 0.0834]]}}, "values": {"formation_energy_eV_per_atom": -0.193, "energy_above_hull_meV_per_atom": 57, "cohesive_energy_eV_per_atom": 4.0, "band_gap_eV": 3.76, "gap_is_direct": false, "least_direct_gap_eV": 3.82, "density_g_per_cm3": 1.1, "volume_Å3_per_atom": 9.77, "magnetic_order": "none", "covalent_groups_of_non_metals_per_formula_unit": {"C16H48Si8": 1}, "dimensions_of_bonding": 0, "is_polar": false, "nearest_neighbours_Å": {"C–H": 1.09, "Si–C": 1.88, "Si–Si": 2.35}, "neighbours": {"Si1": "2 C at 1.89 Å (107° apart) and 2 Si at 2.37 and 2.38 Å", "Si2": "4 Si (2 at 2.35, 1 at 2.37 and 1 at 2.38 Å)", "Si3 and Si4": "3 C at 1.88 Å and 1 Si at 2.35 Å [SiC₃, with angles of 106, 107, 108 and 109°]", "C1, C2, C3, C4, C5, C6, C7 and C8": "3 H at 1.09 to 1.10 Å and 1 Si at 1.88 to 1.89 Å", "H1, H2, H3, H4, H5, H6, H7, H8, H9, H10, H11, H12, H13, H14, H15, H16, H17, H18, H19, H20, H21, H22, H23 and H24": "1 C at 1.09 to 1.10 Å"}, "lowest_mixture_of_other_formulas": [{"formula": "CH4", "space_group": "I-43m", "share_of_atoms": 0.833, "formation_energy_eV_per_atom": -0.258, "structure_is_from": "the Materials Project"}, {"formula": "SiC", "space_group": "P6_3mc", "share_of_atoms": 0.111, "formation_energy_eV_per_atom": -0.324, "structure_is_from": "the Materials Project"}, {"formula": "Si", "share_of_atoms": 0.056}], "energy_above_that_mixture_meV_per_atom": 57}, "measured": ["Measured at 150 K: a = 9.120 Å, b = 9.407 Å, c = 9.870 Å, α = 76.07°, β = 81.57° and γ = 65.31° (Wallner et al., Organometallics, 2010; COD 4067727). The relaxed volume is 5.7% smaller. In the measured cell, the relaxed fractional coordinates put the farthest atom 0.78 Å from its measured place."], "notes_on_the_results": {"notes": ["The crystal's relaxation moved far from the starting structure.", "Its volume ends 6% smaller than in the measured structure from which it began. The calculation leaves out thermal and zero-point expansion.", "The strongest bonds, judged by their lengths, form separate Si₈C₁₆H₄₈ groups, and the shortest contact between those is H–H at 2.22 Å. Between atoms other than H it is C–C at 3.75 Å.", "Started from a learned potential's guess instead, DFT ends with 72 of the 72 atoms over 0.15 Å from the places that are given, by up to 1.34 Å for H, in a cell that is strained by up to 5%. That is 22 meV lower for all 72 atoms together, though on another k-mesh.", "Another structure of this formula, one from the Materials Project in space group P-1 too, is level with the crystal, and has nearly the same volume.", "No moments survive from a start with parallel spins.", "The band gap is indirect, from the zone-boundary point k = (0.5, 0.5, 0) to the zone-boundary point k = (0, 0.5, 0.5). The least direct gap lies at the zone-boundary point k = (0.5, 0, 0.5). Here k is in the reciprocal axes of the conventional cell."]}, "run_times": {"relaxation_and_ground_state": ["The learned potential PET-MAD, first guess at the structure, which DFT may not use (72 atoms): 31 s on 4 vCPUs (Intel Xeon).", "r²SCAN+rVV10 single point, 2 runs (72 atoms, 18 k-points, spin-polarised): 15 to 21 s each on 16 vCPUs (AMD EPYC).", "r²SCAN+rVV10 relaxation, 6 runs (72 atoms): from 11 s (18 k-points, 2 steps) to 32 s (18 k-points, 11 steps) on 16 vCPUs (AMD EPYC), summing to 2.5 min.", "r²SCAN+rVV10 single point with band energies, 2 runs (72 atoms, 18 k-points): 27 s (bands at 82 k-points) and 35 s (bands at 96 k-points) on 16 vCPUs (AMD EPYC).", "Together these used 68 vCPU-minutes."]}}